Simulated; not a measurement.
{"formula": "Ba2Ag2In3", "space_group": "C2/m", "property": "optical response and colour of a metal", "method": {"name": "r²SCAN", "program": "dft", "known_error": "In our tests on 21 metals, its reflectance near 633 nm missed the measured one by 4 percentage points in the median, but by 19 to 28 in copper, TiN and AuAl₂, and in an earlier test by 38 in VN."}, "notes": ["The spectrum is that of independent particles, without local fields or spin–orbit coupling. The free electrons' damping isn't calculated, but taken as 0.1 eV. The transitions between bands are smeared by 0.1 eV, and their lifetimes, which would smooth peaks and dips, are left out.", "A reflectance is a flat surface's at normal incidence, and the colour is that of its mirror reflection in daylight. They and ε are means over polarisations. The film is free-standing and has that mean ε, and the sunlight is AM1.5G. The sphere is far smaller than the wavelength, and a value for a range is a mean over photon energy. The dip is the lowest clear local minimum from 390 to 750 nm, and its place is only rough.", "r²SCAN puts the filled d bands of Ag too high, so any transitions from them begin too low, in a true metal by some tenths of an eV.", "The lowest plasmon is taken as the first energy at which ε₁ rises through zero with an ε₂ under 2, or under 5 if that zero is sharp. The strongest peak of energy loss can lie far higher. Over 8 eV ε₁ often grazes zero, so the plasmon can be many eV wide, and another zero could have counted. Its energy hasn't been tested against measurement."], "structure": {"cell": {"a": 12.328, "b": 4.695, "c": 8.444, "beta": 122.01}, "sites": [["Ba", "4i", 0.3702, 0, 0.238], ["Ag", "4i", 0.3671, 0, 0.804], ["In", "2a", 0, 0, 0], ["In", "4i", 0.1467, 0, 0.4375]], "relaxed_in": "r²SCAN", "starting_structure": "a calculated one from the Alexandria database"}, "values": {"unscreened_plasma_energy_of_free_electrons_eV": 3.87, "least_unscreened_plasma_energy_over_polarisations_eV": 3.09, "polarisation_of_plasmon_and_onset": "in the direction in which the crystal conducts best", "lowest_plasmon_eV": 9.14, "interband_onset_eV": null, "reflectance_percent": {"450 nm": 52, "550 nm": 55, "633 nm": 56, "650 nm": 57}, "permittivity_at_633_nm": {"ε1": -5.4, "ε2": 15}, "dip_in_reflectance": {"wavelength_nm": 460, "reflectance_percent": 51}, "interband_ε2": {"0.5 eV": 49, "0.75 eV": 33, "1 eV": 35, "1.25 eV": 30, "1.5 eV": 24, "2 eV": 14, "3 eV": 11, "5 eV": 3.5}, "plasmonic_quality_−ε1/ε2_at_633_nm": 0.37, "colour_CIELAB": {"L*": 79, "a*": 1, "b*": 3, "C*": 3}, "sunlight_absorbed_by_an_opaque_piece_percent": 40, "daylight_through_a_10_nm_film_percent": 31, "width_of_hyperbolic_range_eV": 0.0, "absorption_of_a_small_sphere_in_water_um2_per_um3": {"400 to 700 nm": 20, "700 to 1350 nm": 5.5}, "mean_interband_ε2_from_800_to_2500_nm": 32}, "ground_state": {"method": "r²SCAN", "program": "dft", "energy_above_hull_meV_per_atom": 91, "magnetic_order": "none"}, "notes_on_the_results": {"notes": ["The free electrons' plasma energy is 3.87 eV (4.3 at 51° from c, 4.1 along b and 3.1 at 19° from a). The plasmon is given for light polarised in the direction in which the crystal conducts best. With the transitions between bands, the lowest plasmon lies at 9.14 eV, where that polarisation's ε₁ rises through zero and ε₂, with the free electrons' part, is 0.74.", "For light polarised in the direction in which the crystal conducts best, the ε₂ of the transitions between bands is already over 1 at 0.3 eV, the lowest energy that is looked at, so no onset is given. A clear window, in which it stays under 1 just above the plasmon, is looked for only where the plasmon lies under 5 eV.", "At 633 nm, by axis, ε is −11 + 18i nearly perpendicular to the ab plane, −5.2 + 14i along b and −0.35 + 12i at 6° from a. Depending on the polarisation, the reflectance runs from 47 to 66%, a contrast of 19 points.", "The absorption of a small sphere of it in water has no strong, clear peak between 0.5 and 5 eV, but rises to 136 μm² per μm³ by 5 eV. The sphere's plasmon needs ε₁ near −3.5 and a small ε₂.", "From 2.57 eV to 3.21 eV, ε₁ is negative for one polarisation and positive for another, and that is the widest of several such stretches. But to count as hyperbolic it has to be larger in size than ε₂ in both, and no such range is 0.05 eV wide. Within that stretch it comes nearest at 2.80 eV, where ε is −7.3 + 10i at 56° from c and 1.4 + 9.4i at 24° from a."]}, "run_times": {"this_property": ["r²SCAN single point with independent-particle optics (7 atoms, 288 k-points, 117 bands, k·p interpolation between the k-points): 94 s on 4 vCPUs (AMD EPYC)."]}}